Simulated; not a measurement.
{"formula": "Zr8CuAl2", "space_group": "P4/mmm", "property": "orbital make-up of the electronic states", "method": {"name": "r²SCAN, with Löwdin's projections of the states", "program": "our DFT code", "known_error": "In our tests on 61 crystals, our DFT code and VASP agreed within 0.05 eV on a centre and 1 point on a share nine times in ten, but another choice of orbitals often changes a share by 10 to 60% of itself, and typically moves a centre by 0.1 eV, or by 0.3 for an early metal's d and 0.7 for a metal's p."}, "notes": ["Our DFT code projects the states on free atoms' orbitals, made orthogonal by Löwdin's method, and our own script averages over energy, so counts and shares are approximate.", "A shell's centre is the mean energy of the middle 80% of its filled states, over all its element's atoms, and its marks are the means around their 10% and 90% points. Its count includes its share of the bonds, so a formally empty shell has one too.", "Energies are from the Fermi level, and states are counted down to −12 eV, or −17 for Zr 4d and Al 3p. A shell may have gaps between its marks, so its centre is a mean and needn't be a level. Weight in a distant band can pull a mark far out, and the centre too.", "Densities of states are of both spins, and are converged to about 5%, except beside narrow peaks and in dips. Those at the Fermi level are averaged over about 0.1 eV, so beside a steep edge they take in its tail.", "The rest of the states lies in shells that aren't named, such as most elements' outer s, or in no orbital, as between the atoms. Most metals' empty p shells aren't projected on, so their neighbours' counts and shares take in part of that weight."], "values": {"filled_shells": {"Zr 4d": {"electrons_per_atom": 3.1, "centre_eV": -1.49, "lower_mark_eV": -3.6, "upper_mark_eV": -0.3}, "Cu 3d": {"electrons_per_atom": 9.6, "centre_eV": -3.63, "lower_mark_eV": -3.8, "upper_mark_eV": -3.0}, "Al 3p": {"electrons_per_atom": 2.4, "centre_eV": -2.25, "lower_mark_eV": -3.8, "upper_mark_eV": -0.9}}, "states_at_the_fermi_level_per_eV_per_atom": 0.67, "mean_states_per_eV_per_atom_in_ranges_from_the_fermi_level": {"−1.5 to 0 eV": 0.98, "−0.3 to 0 eV": 0.73, "0 to 0.3 eV": 0.74, "0 to 1.5 eV": 0.94}, "shares_at_the_fermi_level_percent": {"Zr 4d": 83, "Al 3p": 3, "Cu 3d": 1, "the rest": 13}, "states_at_the_fermi_level_per_eV_per_atom_of_its_element": {"Zr 4d": 0.76, "Cu 3d": 0.096, "Al 3p": 0.12}}, "structure": {"cell": {"a": 4.357, "c": 12.21}, "sites": [["Zr", "2e", 0, 0.5, 0.5], ["Zr", "2g", 0, 0, 0.3192], ["Zr", "4i", 0, 0.5, 0.1411], ["Cu", "1c", 0.5, 0.5, 0], ["Al", "2h", 0.5, 0.5, 0.3158]], "relaxed_in": "r²SCAN", "starting_structure": "a calculated one from the Alexandria database"}, "ground_state": {"method": "r²SCAN", "program": "our DFT code", "energy_above_hull_meV_per_atom": 93, "magnetic_order": "none"}, "notes_on_the_results": {"notes": ["Within 1.5 eV of the Fermi level the density of states, per eV and atom and averaged over about 0.1 eV, is highest (1.36) at −0.75 eV. It stays above half of that from −2.03 to −0.18 eV, which reaches beyond those 1.5 eV. Within 1.5 eV of the Fermi level it is lowest (0.56) at the upper end of that range."]}, "run_times": {"this_property": ["Our DFT code, r²SCAN single point with density of states (11 atoms, 192 k-points, 1,350-point k-mesh for the density of states): 19 s on 16 vCPUs (AMD EPYC)."]}}